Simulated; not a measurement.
{"formula": "Sc4BiAsSe2", "space_group": "P2/m", "property": "electric field gradients and quadrupole couplings", "method": {"name": "r²SCAN", "program": "dft", "known_error": "In our tests on 74 crystals, 83 quadrupole couplings of various elements lay typically 10% from the measured ones, and within 25% four times in five, though small ones can be far off."}, "notes": ["The gradients are for atoms at rest. Vzz is the tensor's principal value of largest size. A coupling is the size of eQVzz/h, for the isotope's tabulated quadrupole moment Q (Stone, IAEA, INDC(NDS)-0833, 2021, and for Bi arXiv:2503.19488). A site's number counts its element's sites in the structure's order. The gradients are calculated with harder PAW data than usual, which can change the gradients at elements other than Bi by about a tenth.", "Spin–orbit coupling is left out, which can move the gradients at and beside Bi. In our tests it moved some heavy elements' by next to nothing, and Bi's in Bi₂Se₃ by over half."], "caution": "Some of these results are doubtful; see the notes after them.", "values": {"sites": {"Sc1": {"Vzz_1e21_V_per_m2": -0.48, "asymmetry": 0.86, "isotope": "45Sc", "quadrupole_coupling_size_MHz": 2.57, "highest_NQR_line_MHz": 0.506}, "Sc2": {"Vzz_1e21_V_per_m2": 0.55, "asymmetry": 0.55, "isotope": "45Sc", "quadrupole_coupling_size_MHz": 2.94, "highest_NQR_line_MHz": 0.611}, "Bi": {"Vzz_1e21_V_per_m2": 5.05, "asymmetry": 0.54, "Vzz_axis": "along b", "isotope": "209Bi", "quadrupole_coupling_size_MHz": 51.6, "highest_NQR_line_MHz": 8.39}, "As": {"Vzz_1e21_V_per_m2": 0.71, "asymmetry": 0.33, "isotope": "75As", "quadrupole_coupling_size_MHz": 5.31, "highest_NQR_line_MHz": 2.7}, "Se1": {"Vzz_1e21_V_per_m2": 3.03, "asymmetry": 0.66}, "Se2": {"Vzz_1e21_V_per_m2": -1.75, "asymmetry": 0.68}}}, "structure": {"cell": {"a": 6.847, "b": 3.949, "c": 6.926, "beta": 109.27}, "sites": [["Sc", "2m", 0.2449, 0, 0.7314], ["Sc", "2n", 0.2592, 0.5, 0.2728], ["Bi", "1a", 0, 0, 0], ["As", "1f", 0, 0.5, 0.5], ["Se", "1e", 0.5, 0.5, 0], ["Se", "1g", 0.5, 0, 0.5]], "relaxed_in": "r²SCAN", "starting_structure": "a calculated one from the Alexandria database"}, "ground_state": {"method": "r²SCAN", "program": "dft", "energy_above_hull_meV_per_atom": 60, "magnetic_order": "none"}, "notes_on_the_results": {"notes": ["By Löwdin's projections, Bi's p orbital along the axis of Vzz holds 1.32 electrons, and the two across it 1.36 each on average. These counts move charge from anions to cations, so they compare only between sites with like neighbours, and to about 0.03 electron. In our tests an imbalance of under 0.2 electron followed the gradient poorly.", "At Sc1, Sc2, As, Se1 and Se2, a coarser mesh of k-points may change the gradient by up to a quarter, or by 0.04 × 10²¹ V/m² where it is small.", "Where the asymmetry is near 1, Vzz's sign and axis say little."]}, "run_times": {"this_property": ["r²SCAN single point with electric field gradients, 2 runs (8 atoms, 800 eV cutoff): 47 s (1,008 k-points) and 79 s (2,304 k-points) on 16 vCPUs (AMD EPYC).", "r²SCAN single point (8 atoms, 490 k-points): 17 s on 16 vCPUs (AMD EPYC).", "Together these used 38 vCPU-minutes."]}}